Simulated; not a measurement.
{"formula": "Pb2NpS4", "space_group": "Pbam", "property": "magnetic ground state among collinear orders", "method": {"name": "r²SCAN+rVV10", "program": "dft", "known_error": "On compounds of Ce, Yb and the actinides in our tests, it told rightly whether a magnet has a net moment or is an antiferromagnet in 29 of 41, and gave moments to 30 of 43 that have no magnetic order."}, "notes": ["The moments are spins alone, and a site's is that within a sphere whose radius is about 0.4 of its atom's shortest bond.", "A label such as S1 counts that element's sites, in the structure's order.", "The values with spin–orbit coupling rest on a further run, with no atom moved and the spins started along c. All the others leave it out. A small change in an actinide's spin doesn't show that the coupling matters little.", "A partly filled 5f shell has several states in r²SCAN, and a calculation can end in one that is up to 0.1 eV per atom above the lowest, with another gap and another ranking of the magnetic orders.", "The moments on neptunium are the spins alone, without the orbital moment, which opposes the spin and is usually as large or larger. The real moments on neptunium, and their order, may be quite different, or they may vanish.", "r²SCAN puts the filled 5f levels of neptunium too high and the empty ones too low, so the real gap may be much wider than r²SCAN's."], "caution": "Some of these results are doubtful; see the notes after them.", "structure": {"cell": {"a": 7.318, "b": 12.31, "c": 4.099}, "sites": [["Pb", "4g", 0.1074, 0.3272, 0], ["Np", "2b", 0, 0, 0.5], ["S", "4g", 0.2357, 0.0425, 0], ["S", "4h", 0.1274, 0.7969, 0.5]], "relaxed_in": "r²SCAN+rVV10", "starting_structure": "a calculated one from the Alexandria database"}, "values": {"magnetic_order": "ferromagnetic", "kind_of_order_is_decided_in_this_method": false, "net_moment_μB_per_formula_unit": 3.0, "magnetisation_T": 0.19, "site_moments_μB": {"Np": 2.94, "S1": -0.06, "S2": -0.05}, "with_spin_orbit": {"sizes_of_spin_moments_μB": {"Np": 2.78}, "net_spin_moment_μB_per_formula_unit": 2.87}, "without_it_on_the_same_k_points": {"sizes_of_spin_moments_μB": {"Np": 2.94}, "net_spin_moment_μB_per_formula_unit": 3.0}, "list_of_orders": [{"order": "parallel spins", "energy_meV_per_magnetic_atom": 0}, {"order": "spins opposed in none of the Np–Np pairs at 4.10 Å, half at 7.16 Å and none at 7.32 Å", "energy_meV_per_magnetic_atom": 0.2}, {"order": "spins opposed in none of the Np–Np pairs at 4.10 Å, all at 7.16 Å and none at 7.32 Å", "energy_meV_per_magnetic_atom": 0.7}, {"order": "spins opposed in none of the Np–Np pairs at 4.10 Å, half at 7.16 Å and all at 7.32 Å", "energy_meV_per_magnetic_atom": 0.9}, {"order": "spins opposed in all of the Np–Np pairs at 4.10 Å, half at 7.16 Å and none at 7.32 Å", "energy_meV_per_magnetic_atom": 9.3}]}, "ground_state": {"method": "r²SCAN+rVV10", "program": "dft", "energy_above_hull_meV_per_atom": 17}, "notes_on_the_results": {"notes": ["By their coarse meshes of k-points, the list's energies can be several meV off.", "The magnetic order is undecided, since the lowest states are too close to rank with confidence. One of them has opposed spins and no net moment, and the values are for another.", "This is the lowest state found from ten collinear starts. The list's distances and energies, per Np, are from rougher runs with fewer k-points, on the structure relaxed from parallel spins. With the full k-points, and relaxed only where that promised a gain, the best other state of short period (spins opposed in none of the pairs at 4.10 Å, all at 7.16 Å and none at 7.32 Å) lies 0.4 meV per Np higher. An order that turns over less often, as with two layers up and two down, or unevenly, as with one spin in four, lies closer to parallel spins, at +0.2 meV per Np with the full k-points, but isn't counted as the best other state. The gap depends on the order: in r²SCAN+rVV10 and on the same k-points, another state, with opposed spins and no net moment, has a gap that is 0.11 eV wider. In the rougher runs, an opposed order at +0.7 meV per Np has a gap in r²SCAN+rVV10 that is 0.21 eV wider than parallel spins'. The list leaves out further states, from +4.3 up."]}}